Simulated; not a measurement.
{"formula": "Na4ScPu3Se8", "space_group": "R-3m", "property": "relaxed structure and formation energy", "method": {"name": "r²SCAN+rVV10", "program": "dft", "known_error": "On compounds of Pa to Cm in our tests, with or without rVV10, it missed over 50 measured formation enthalpies by 0.07 to 0.08 eV per atom and 147 volumes by 2.2% on average."}, "notes": ["A learned potential took the relaxation's first steps, and DFT finished it. No distortion of lower symmetry was looked for, except any that an order of spins or orbitals brings, so the crystal may be unstable against one.", "The values with spin–orbit coupling rest on a further run, with no atom moved and the spins started along c. All the others leave it out. With Pa to Cm we haven't tested the coupling's effect on the formation energy against measurement, and it can differ much between functionals and between programs.", "The hull is built from a list of measured and predicted phases of these elements, in the same method. Most of those were relaxed by a learned potential and then loosely by DFT, which in a few left the potential's cell as it was.", "In our tests the cohesive energies of 22 transition metals missed by 0.4 eV per atom on average, and a compound carries its elements' errors in proportion.", "In our tests the cohesive energies of Th to Cm missed by up to 1 eV per atom.", "The density takes Pu's mass number as 244.", "A label such as Na1 counts that element's sites, in the structure's order.", "The formation energy is relative to bcc Na, hcp Sc (ferromagnetic in r²SCAN+rVV10, unlike the real metal; the moments lower that metal by about 40 meV per Sc atom), distorted δ-Pu (not its usual form, antiferromagnetic in r²SCAN+rVV10, unlike the real metal) and trigonal Se.", "Our list of phases has no other structure of this formula, so none was compared.", "A partly filled 5f shell has several states in r²SCAN, and a calculation can end in one that is up to 0.1 eV per atom above the lowest, with another gap and another ranking of the magnetic orders.", "The moments on plutonium are the spins alone, without the orbital moment, which opposes the spin and is usually as large or larger. The real moments on plutonium, and their order, may be quite different, or they may vanish. With five 5f electrons plutonium's real moment is about 1 μB at most, and with six it is zero, so a larger spin here doesn't mean a larger real moment.", "Plutonium has no stable isotope, so this crystal is radioactive.", "Whether the band gap is direct is left open, since the calculated cell is nearly 4 copies of a smaller one, whose bands it folds together. r²SCAN puts the filled 5f levels of plutonium too high and the empty ones too low, so the real gap may be much wider than r²SCAN's.", "With spin–orbit coupling a gap in r²SCAN+rVV10 is usually too narrow, so it needn't be nearer the real one than the gap without.", "r²SCAN+rVV10 can choose the wrong magnetic order, or give one to a crystal that really has none."], "caution": "Some of these results are doubtful; see the notes after them.", "structure": {"cell": {"a": 8.296, "c": 20.492}, "sites": [["Na", "3a", 0, 0, 0], ["Na", "9e", 0.5, 0, 0], ["Sc", "3b", 0, 0, 0.5], ["Pu", "9d", 0.5, 0, 0.5], ["Se", "6c", 0, 0, 0.2467], ["Se", "18h", 0.1589, 0.8411, 0.5766]], "relaxed_in": "r²SCAN+rVV10", "before_relaxation": {"source": "a calculated one from the Alexandria database", "space_group": "R-3m", "cell": {"a": 8.297, "c": 20.814}, "sites": [["Na", "3a", 0, 0, 0], ["Na", "9e", 0.5, 0, 0], ["Sc", "3b", 0, 0, 0.5], ["Pu", "9d", 0.5, 0, 0.5], ["Se", "6c", 0, 0, 0.2438], ["Se", "18h", 0.1602, 0.8398, 0.5753]]}}, "values": {"formation_energy_eV_per_atom": -1.778, "energy_above_hull_meV_per_atom": 7, "cohesive_energy_eV_per_atom": 4.37, "band_gap_eV": 0.74, "density_g_per_cm3": 6.12, "volume_Å3_per_atom": 25.45, "magnetic_order": "ferromagnetic", "kind_of_order_is_decided_in_this_method": false, "net_moment_μB_per_formula_unit": 15.0, "formation_energy_with_spin_orbit_eV_per_atom": -1.764, "band_gap_with_spin_orbit_eV": 0.63, "dimensions_of_bonding": 3, "is_polar": false, "nearest_neighbours_Å": {"Sc–Se": 2.77, "Pu–Se": 2.9, "Na–Se": 2.98}, "neighbours": {"Na1": "6 Se at 3.11 Å [NaSe₆ octahedron]", "Na2": "6 Se at 2.98 Å [NaSe₆ octahedron, angles 83 to 97°]", "Sc": "6 Se at 2.77 Å [ScSe₆ octahedron]", "Pu": "6 Se (2 at 2.90 and 4 at 2.91 Å) [PuSe₆ octahedron, angles 84 to 96°]", "Se1": "3 Pu at 2.90 Å and 3 Na at 2.98 Å", "Se2": "1 Sc at 2.77 Å, 2 Pu at 2.91 Å and 3 Na (2 at 2.98 and 1 at 3.11 Å)"}, "lowest_mixture_of_other_formulas": [{"formula": "NaPuSe2", "space_group": "R-3m", "share_of_atoms": 0.75, "formation_energy_eV_per_atom": -1.763, "structure_is_by_analogy": true}, {"formula": "NaScSe2", "space_group": "R-3m", "share_of_atoms": 0.25, "formation_energy_eV_per_atom": -1.847, "structure_is_by_analogy": true}], "energy_above_that_mixture_meV_per_atom": 7}, "notes_on_the_results": {"notes": ["Through its 6 Se, Na1 shares edges with 6 Na and 6 Pu, and corners with 6 Sc. Through its 6 Se, Na2 shares edges with 6 Na, 2 Sc and 4 Pu, and corners with 6 Pu. Through its 6 Se, Sc shares edges with 6 Na and 6 Pu, and corners with 6 Na. Through its 6 Se, Pu shares edges with 6 Na, 2 Sc and 4 Pu, and corners with 6 Na.", "The magnetic order is undecided, since the lowest states are too close to rank with confidence."]}, "run_times": {"relaxation_and_ground_state": ["The learned potential PET-OMat, first guess at the structure, which DFT may not use (16 atoms): 6 s on 4 vCPUs (AMD EPYC).", "r²SCAN+rVV10 single point (16 atoms, 3×3×3 k-mesh, spin-polarised): 2.3 min on 4 vCPUs (Intel Xeon).", "r²SCAN+rVV10 single point, 10 runs (spin-polarised): from 14 s (32 atoms, 32 k-points, light settings) to 11 min (64 atoms, 16 k-points, light settings) on 16 vCPUs, summing to 22 min.", "r²SCAN+rVV10 relaxation (16 atoms, 4×4×4 k-mesh, spin-polarised, 6 steps): 4.0 min on 16 vCPUs (Intel Xeon).", "r²SCAN+rVV10 single point with band energies, 3 runs (16 atoms, spin-polarised): from 59 s (3×3×3 k-mesh, bands at 13 k-points) to 1.8 min (98 k-points, bands at 61 k-points) on 16 vCPUs (Intel Xeon), summing to 4.1 min.", "r²SCAN+rVV10+SOC single point with band energies, 2 runs (16 atoms, 3×3×3 k-mesh): 5.3 min (bands at 13 k-points) and 16 min (with a search for the band edges over many further k-points) on 16 vCPUs (Intel Xeon).", "Together these used 14 vCPU-hours."]}}